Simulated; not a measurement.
{"formula": "HfBr2Cl6", "space_group": "C2/c", "property": "orbital make-up of the electronic states", "method": {"name": "r²SCAN+rVV10, with Löwdin's projections of the states", "program": "our DFT code", "known_error": "In our tests on 61 crystals, our DFT code and VASP agreed within 0.05 eV on a centre and 1 point on a share nine times in ten, but another choice of orbitals often changes a share by 10 to 60% of itself, and typically moves a centre by 0.1 eV, or by 0.3 for an early metal's d and 0.7 for a metal's p."}, "notes": ["Our DFT code projects the states on free atoms' orbitals, made orthogonal by Löwdin's method, and our own script averages over energy, so counts and shares are approximate.", "A shell's centre is the mean energy of the middle 80% of its filled states, over all its element's atoms, and its marks are the means around their 10% and 90% points. Its count includes its share of the bonds, so a formally empty shell has one too.", "Energies are from the valence-band top, and states are counted down to −17 eV. A shell may have gaps between its marks, so its centre is a mean and needn't be a level. Weight in a distant band can pull a mark far out, and the centre too.", "The shares of the highest filled and the lowest empty state are means over any states that are degenerate with them. Those within 0.3 eV can differ, since a flatter band nearby can outweigh that state.", "The rest of the states lies in shells that aren't named, such as most elements' outer s, or in no orbital, as between the atoms. Most metals' empty p shells aren't projected on, so their neighbours' counts and shares take in part of that weight.", "These states are calculated without spin–orbit coupling, which would split Br 4p and Hf 5d.", "The remaining notes are on the crystal's structure and ground state.", "The gap of a halide in r²SCAN+rVV10 is typically 25 to 35% too narrow, by our tests."], "caution": "The crystal's structure or ground state is in some doubt; see the notes after the results.", "structure": {"cell": {"a": 14.331, "b": 11.942, "c": 6.789, "beta": 115.18}, "sites": [["Hf", "4e", 0, 0.091, 0.25], ["Br", "8f", 0.1339, 0.5005, 1.0012], ["Cl", "8f", 0.0982, 0.0709, 0.6569], ["Cl", "8f", 0.1224, 0.2165, 0.2483], ["Cl", "8f", 0.1338, 0.36, 0.7558]], "relaxed_in": "r²SCAN+rVV10", "starting_structure": "a calculated one from the Alexandria database"}, "values": {"filled_shells": {"Hf 5d": {"electrons_per_atom": 2.4, "centre_eV": null, "lower_mark_eV": null, "upper_mark_eV": -2.3}, "Br 4p": {"electrons_per_atom": 4.9, "centre_eV": -1.94, "lower_mark_eV": -5.6, "upper_mark_eV": -0.3}, "Cl 3p": {"electrons_per_atom": 5.3, "centre_eV": -2.86, "lower_mark_eV": -4.9, "upper_mark_eV": -1.4}}, "shares_within_0.3_eV_of_the_valence_band_top_percent": {"Br 4p": 72, "Cl 3p": 27}, "shares_within_0.3_eV_of_the_conduction_band_bottom_percent": {"Br 4p": 51, "Cl 3p": 42, "Hf 5d": 2, "the rest": 6}, "shares_of_the_highest_filled_state_percent": {"Br 4p": 64, "Cl 3p": 36}, "shares_of_the_lowest_empty_state_percent": {"Br 4p": 49, "Cl 3p": 40, "Hf 5d": 4, "the rest": 6}}, "ground_state": {"method": "r²SCAN+rVV10", "program": "our DFT code", "energy_above_hull_meV_per_atom": 41, "magnetic_order": "none"}, "notes_on_the_results": {"notes": ["Part of Hf 5d lies far down, among the s bands, which pull its lower mark down to −14.7 eV, and can pull its centre too, which comes out at −4.69 eV, so neither is given as a value.", "The remaining notes are on the crystal's structure and ground state.", "The crystal's relaxation moved far from the starting structure."]}, "run_times": {"this_property": ["Our DFT code, r²SCAN+rVV10 single point with density of states (18 atoms, 36 k-points, 441-point k-mesh for the density of states): 90 s on 16 vCPUs (Intel Xeon)."]}}